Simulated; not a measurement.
{"formula": "Cs3RhH6", "space_group": "Fm-3m", "property": "electric field gradients and quadrupole couplings", "method": {"name": "r²SCAN", "program": "dft", "known_error": "In our tests on 74 crystals, 83 quadrupole couplings of various elements lay typically 10% from the measured ones, and within 25% four times in five, though small ones can be far off."}, "notes": ["The gradients are for atoms at rest. Vzz is the tensor's principal value of largest size. A coupling is the size of eQVzz/h, for the isotope's tabulated quadrupole moment Q (Stone, IAEA, INDC(NDS)-0833, 2021). A site's number counts its element's sites in the structure's order.", "Our tests had no ²H.", "The remaining notes are on the crystal's structure and ground state.", "The gap in r²SCAN is typically 20 to 30% too narrow, by our tests."], "structure": {"cell": {"a": 9.112}, "sites": [["Cs", "4a", 0, 0, 0], ["Cs", "8c", 0.25, 0.25, 0.25], ["Rh", "4b", 0.5, 0.5, 0.5], ["H", "24e", 0.3168, 0, 0]], "relaxed_in": "r²SCAN", "starting_structure": "a calculated one from the Alexandria database"}, "values": {"sites": {"Cs1": {"Vzz_1e21_V_per_m2": 0.0}, "Cs2": {"Vzz_1e21_V_per_m2": 0.0}, "Rh": {"Vzz_1e21_V_per_m2": 0.0}, "H": {"Vzz_1e21_V_per_m2": 1.14, "asymmetry": 0.0, "Vzz_axis": "along ⟨100⟩ (towards a neighbouring Rh)", "isotope": "2H", "quadrupole_coupling_size_MHz": 0.079, "highest_NQR_line_MHz": 0.059}}}, "ground_state": {"method": "r²SCAN", "program": "dft", "energy_above_hull_meV_per_atom": 0, "magnetic_order": "none"}, "notes_on_the_results": {"notes": ["Among the atoms of H, Vzz lies along 3 different directions."]}, "run_times": {"this_property": ["r²SCAN single point with electric field gradients (10 atoms, 6×6×6 k-mesh): 6 s on 4 vCPUs (Intel Xeon)."]}}